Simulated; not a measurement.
{"material": "Ir₂Si on N-terminated diamond(111)", "family": "contacts to diamond", "design": {"semiconductor": "diamond", "face": "(111)", "contact": "Ir2Si", "termination": "N"}, "name": "Ir₂Si on N-terminated diamond(111)", "semiconductor": "diamond", "semiconductor_face": "(111)", "contact": "Ir2Si", "contact_structure": "Co₂Si type", "contact_space_group": "Pnma", "spin": "none, so any magnetic order is left out", "terminating_element": "N", "segregated_element": null, "method": "Periodic cells of alternating semiconductor and contact, each with two interfaces and its own orientation of the contact, which takes the strain. The learned potential PET-MAD chose each cell's endings and arrangement. Our DFT code then relaxed all but the semiconductor's middle in r²SCAN (PAW, 480 eV). A barrier joins r²SCAN's Fermi level to the bulk's HSE06 band edges through the electrostatic potential in that middle, with spin–orbit coupling in the valence edge. It and the interface energy are means of the cell's two interfaces. The interface energy is against the bulk semiconductor and the strained contact, whose strain energy is the learned potential's, at the chemical potentials given, which are in the middle of any range that is left free, and against the pure element for any added atoms. That with no reservoir has each cell at the potentials that favour it least, of those that the two crystals allow. A relaxation has settled once its forces are under 0.12 eV/Å and the next step promises under 0.03 eV, or once they are under 0.35 eV/Å and two steps have gained under 0.03 eV.", "check_against_measurements": {"summary": "This method failed its comparison with measurements on such contacts. Against published hole barriers of 38 contacts on bare or terminated diamond, it was 0.62 eV off (root mean square), and 0.31 eV too high on average. The difference between two contacts or terminations was 0.66 eV off, which ties with the 0.67 eV of predicting none. Compounds and interface energies are unchecked. That comparison came before terminated faces were made to keep their order, and a rerun of most of those cases was no better. The calculated gap is 5.30 eV, against a measured 5.47 (as quoted by Baumann and Nemanich, Journal of Applied Physics 83, 2072, 1998). So these values are this method's, and aren't known to be a real contact's.", "properties": {}}, "notes": ["every interface is clean and at 0 K; the search lets the outer 3 to 4 Å of each crystal mix, which for a reactive metal can take up most or all of the contact, as that may be only 11 Å thick", "the search is short and can miss the lowest arrangement, and the barriers have no image lowering or band bending", "the k-mesh is shifted to leave out the zone's centre, so states at a band's very edge aren't sampled; a negative barrier means that the Fermi level lies in the band, and its size is rough", "VASP supplied the band edges' small steps from the k-mesh to the true extrema, and the spin–orbit shift", "each face has one terminating atom for each of its outer atoms, and the search favoured arrangements that keep that layer on it under the contact"], "caution": "Some of these results are doubtful; see the notes after them.", "electron_barrier_eV": 0.73, "hole_barrier_eV": 4.57, "hse06_band_gap_eV": 5.3, "interface_energy_J_per_m2": 4.95, "interface_energy_with_no_reservoir_J_per_m2": 5.21, "values_are": "means over the cells", "cells_without_a_result": 0, "barrier_standard_error_eV": 0.21, "barrier_standard_error_is": "from these cells' scatter", "chemical_potentials_against_the_elements_eV": {"C": 0.0, "Ir": -0.37, "Si": -0.74}, "cells": [{"contact_face": "(011)", "contact_strains_percent": [0.9, -4.7], "area_angstrom2": 43.9, "formula": "C144Ir28N16Si16", "electron_barrier_eV": 0.52, "hole_barrier_eV": 4.78, "interface_energy_J_per_m2": 5.01, "k_mesh": [6, 4, 1], "largest_force_eV_per_angstrom": 0.161, "relaxation_settled": false, "thickest_mixed_layer_angstrom": 0.0, "contact_atoms": 44, "contact_atoms_over_3.6_angstrom_from_the_semiconductors": 38, "structure_from_the_learned_potential": {"lattice_angstrom": [[5.035, 0.0, 0.0], [0.0, 8.722, 0.0], [-0.007, 3.951, 35.637]], "species": ["Ir", "Ir", "Ir", "Ir", "Ir", "Ir", "Si", "Si", "Si", "Si", "Ir", "Ir", "N", "N", "N", "N", "N", "N", "N", "N", "C", "C", "C", "C", "C", "C", "C", "C", "C", "C", "C", "C", "C", "C", "C", "C", "C", "C", "C", "C", "C", "C", "C", "C", "C", "C", "C", "C", "C", "C", "C", "C", "C", "C", "C", "C", "C", "C", "C", "C", "C", "C", "C", "C", "C", "C", "C", "C", "C", "C", "C", "C", "C", "C", "C", "C", "C", "C", "C", "C", "C", "C", "C", "C", "C", "C", "C", "C", "C", "C", "C", "C", "C", "C", "C", "C", "C", "C", "C", "C", "C", "C", "C", "C", "C", "C", "C", "C", "C", "C", "C", "C", "C", "C", "C", "C", "C", "C", "C", "C", "C", "C", "C", "C", "C", "C", "C", "C", "C", "C", "C", "C", "C", "C", "C", "C", "C", "C", "C", "C", "C", "C", "C", "C", "C", "C", "C", "C", "C", "C", "C", "C", "C", "C", "C", "C", "C", "C", "C", "C", "C", "C", "C", "C", "N", "N", "N", "N", "N", "N", "N", "N", "Ir", "Ir", "Si", "Si", "Si", "Si", "Ir", "Ir", "Ir", "Ir", "Ir", "Ir", "Ir", "Ir", "Si", "Si", "Si", "Si", "Ir", "Ir", "Ir", "Ir", "Ir", "Ir", "Ir", "Ir", "Si", "Si", "Si", "Si", "Ir", "Ir"], "cartesian_positions_angstrom": [[0.063, 6.05, -15.374], [2.458, 1.689, -15.372], [4.984, 2.334, -15.178], [2.57, 6.698, -15.172], [1.676, 4.216, -14.032], [0.843, 8.581, -14.024], [3.436, 8.661, -13.936], [4.116, 4.302, -13.946], [1.161, 2.047, -13.004], [1.368, 6.406, -13.002], [3.638, 2.16, -12.877], [3.932, 6.526, -12.876], [3.761, 2.177, -10.585], [3.807, 6.543, -10.588], [1.248, 2.181, -10.501], [1.282, 6.538, -10.5], [2.516, 8.716, -10.494], [0.01, 4.356, -10.493], [2.519, 4.354, -10.489], [0.01, -0.008, -10.484], [2.51, 2.916, -10.007], [0.004, 2.92, -10.013], [0.023, 7.275, -10.006], [2.527, 7.28, -10.012], [3.786, 5.068, -10.006], [3.776, 0.704, -10.004], [1.258, 0.717, -9.984], [1.271, 5.074, -9.984], [2.521, 2.895, -8.473], [5.038, 7.262, -8.474], [5.028, 2.897, -8.479], [1.26, 0.728, -8.462], [2.529, 7.262, -8.476], [3.776, 0.734, -8.472], [3.78, 5.097, -8.472], [1.261, 5.09, -8.464], [3.777, 3.632, -7.968], [1.258, 3.629, -7.969], [1.264, 7.991, -7.959], [0.004, 5.815, -7.953], [2.52, 1.449, -7.954], [3.782, 7.995, -7.963], [-0.003, 1.451, -7.954], [2.52, 5.816, -7.956], [3.777, 3.633, -6.421], [1.258, 3.631, -6.419], [1.264, 7.987, -6.411], [2.519, 1.452, -6.413], [5.038, 5.81, -6.412], [2.521, 5.814, -6.415], [5.036, 1.454, -6.411], [3.781, 7.99, -6.414], [5.04, -0.003, -5.904], [1.262, 2.179, -5.902], [2.522, -0.003, -5.905], [3.78, 6.536, -5.901], [2.521, 4.359, -5.91], [3.776, 2.181, -5.903], [-0.001, 4.356, -5.905], [1.261, 6.535, -5.902], [5.035, 0.003, -4.363], [1.258, 2.18, -4.366], [2.518, 0.001, -4.363], [2.517, 4.36, -4.371], [3.776, 6.542, -4.364], [3.774, 2.183, -4.365], [5.032, 4.361, -4.367], [1.259, 6.541, -4.365], [3.774, 5.089, -3.853], [1.258, 5.087, -3.855], [0.001, 7.268, -3.857], [3.777, 0.73, -3.853], [2.517, 7.265, -3.854], [1.258, 0.728, -3.853], [0.0, 2.907, -3.854], [2.515, 2.909, -3.853], [3.777, 5.088, -2.313], [1.259, 5.088, -2.313], [0.0, 7.268, -2.313], [3.777, 0.727, -2.313], [2.518, 7.268, -2.313], [1.259, 0.727, -2.313], [0.0, 2.907, -2.313], [2.518, 2.907, -2.313], [0.0, 5.814, -1.799], [2.518, 5.814, -1.799], [1.259, 7.995, -1.799], [0.0, 1.454, -1.799], [3.777, 7.995, -1.799], [2.518, 1.454, -1.799], [1.259, 3.634, -1.799], [3.777, 3.634, -1.799], [0.0, 5.814, -0.257], [2.518, 5.814, -0.257], [1.259, 7.995, -0.257], [0.0, 1.454, -0.257], [3.777, 7.995, -0.257], [2.518, 1.454, -0.257], [1.259, 3.634, -0.257], [3.777, 3.634, -0.257], [1.259, 6.541, 0.257], [3.777, 6.541, 0.257], [2.518, 8.722, 0.257], [1.259, 2.18, 0.257], [0.0, 0.0, 0.257], [3.777, 2.18, 0.257], [2.518, 4.361, 0.257], [0.0, 4.361, 0.257], [1.259, 6.541, 1.799], [3.777, 6.541, 1.799], [2.518, 8.722, 1.799], [1.259, 2.18, 1.799], [0.0, 0.0, 1.799], [3.777, 2.18, 1.799], [2.518, 4.361, 1.799], [0.0, 4.361, 1.799], [2.518, 7.268, 2.313], [0.0, 7.268, 2.313], [3.777, 0.727, 2.313], [2.518, 2.907, 2.313], [1.259, 0.727, 2.313], [0.0, 2.907, 2.313], [3.777, 5.088, 2.313], [1.259, 5.088, 2.313], [2.516, 7.264, 3.856], [0.001, 7.271, 3.853], [3.777, 0.728, 3.853], [2.518, 2.908, 3.857], [1.26, 0.727, 3.853], [0.001, 2.902, 3.858], [3.778, 5.086, 3.852], [1.258, 5.082, 3.854], [0.001, 1.447, 4.369], [1.26, 3.628, 4.366], [2.517, 1.453, 4.365], [0.001, 5.816, 4.361], [2.518, 5.809, 4.362], [3.779, 3.635, 4.36], [3.774, 7.997, 4.369], [1.258, 7.996, 4.369], [5.036, 1.45, 5.908], [2.519, 5.812, 5.9], [2.517, 1.452, 5.907], [0.001, 5.81, 5.901], [1.26, 3.628, 5.91], [3.772, 7.994, 5.917], [1.255, 7.992, 5.914], [3.782, 3.634, 5.907], [3.777, 6.536, 6.41], [3.778, 2.178, 6.415], [5.034, 0.0, 6.423], [1.258, 6.53, 6.42], [1.258, 2.171, 6.424], [2.516, 4.364, 6.426], [2.506, 8.725, 6.423], [0.013, 4.367, 6.425], [3.781, 6.547, 7.93], [3.769, 2.188, 7.936], [5.021, 8.706, 7.959], [1.253, 2.199, 7.961], [1.263, 6.556, 7.955], [2.535, 4.344, 7.967], [2.516, 8.706, 7.963], [5.042, 4.35, 7.961], [5.028, 7.265, 8.435], [3.761, 0.721, 8.452], [2.52, 7.268, 8.446], [2.521, 2.905, 8.452], [3.796, 5.083, 8.453], [5.026, 2.915, 8.446], [1.282, 5.085, 8.542], [1.234, 0.724, 8.538], [1.412, 5.095, 10.823], [1.11, 0.739, 10.824], [3.676, 0.865, 10.954], [3.888, 5.223, 10.953], [1.594, 7.326, 11.886], [0.918, 2.967, 11.888], [3.358, 3.049, 11.978], [4.191, 7.412, 11.98], [0.053, 4.935, 13.121], [2.463, 0.574, 13.122], [4.972, 1.221, 13.322], [2.579, 5.583, 13.32], [1.703, 3.107, 14.354], [0.809, 7.464, 14.353], [4.061, 3.249, 14.423], [3.487, 7.611, 14.423], [1.534, 5.368, 15.528], [0.977, 1.007, 15.531], [4.193, 5.558, 15.633], [3.353, 1.2, 15.636], [0.09, 3.103, 16.606], [2.421, 7.462, 16.605], [4.938, 8.12, 16.978], [2.607, 3.76, 16.982], [1.672, 1.303, 17.953], [0.834, 5.662, 17.951], [4.053, 1.489, 18.054], [3.492, 5.851, 18.055], [1.536, 3.611, 19.164], [0.969, 7.971, 19.161], [4.216, 3.756, 19.237], [3.325, 8.119, 19.233]]}, "structure_relaxed_in_r2scan": {"lattice_angstrom": [[5.035, 0.0, 0.0], [0.0, 8.722, 0.0], [-0.001, 4.105, 36.266]], "species": ["Ir", "Ir", "Ir", "Ir", "Ir", "Ir", "Si", "Si", "Si", "Si", "Ir", "Ir", "N", "N", "N", "N", "N", "N", "N", "N", "C", "C", "C", "C", "C", "C", "C", "C", "C", "C", "C", "C", "C", "C", "C", "C", "C", "C", "C", "C", "C", "C", "C", "C", "C", "C", "C", "C", "C", "C", "C", "C", "C", "C", "C", "C", "C", "C", "C", "C", "C", "C", "C", "C", "C", "C", "C", "C", "C", "C", "C", "C", "C", "C", "C", "C", "C", "C", "C", "C", "C", "C", "C", "C", "C", "C", "C", "C", "C", "C", "C", "C", "C", "C", "C", "C", "C", "C", "C", "C", "C", "C", "C", "C", "C", "C", "C", "C", "C", "C", "C", "C", "C", "C", "C", "C", "C", "C", "C", "C", "C", "C", "C", "C", "C", "C", "C", "C", "C", "C", "C", "C", "C", "C", "C", "C", "C", "C", "C", "C", "C", "C", "C", "C", "C", "C", "C", "C", "C", "C", "C", "C", "C", "C", "C", "C", "C", "C", "C", "C", "C", "C", "C", "C", "N", "N", "N", "N", "N", "N", "N", "N", "Ir", "Ir", "Si", "Si", "Si", "Si", "Ir", "Ir", "Ir", "Ir", "Ir", "Ir", "Ir", "Ir", "Si", "Si", "Si", "Si", "Ir", "Ir", "Ir", "Ir", "Ir", "Ir", "Ir", "Ir", "Si", "Si", "Si", "Si", "Ir", "Ir"], "cartesian_positions_angstrom": [[0.095, 5.912, -15.728], [2.423, 1.552, -15.728], [4.927, 2.225, -15.487], [2.627, 6.586, -15.487], [1.693, 4.117, -14.436], [0.827, 8.478, -14.437], [3.454, 8.605, -14.253], [4.101, 4.244, -14.252], [1.04, 1.936, -13.42], [1.475, 6.295, -13.421], [3.49, 2.147, -13.207], [4.062, 6.508, -13.206], [3.76, 2.179, -10.581], [3.791, 6.542, -10.58], [1.249, 2.189, -10.496], [1.263, 6.546, -10.494], [2.514, 8.718, -10.514], [0.002, 4.358, -10.514], [2.513, 4.358, -10.508], [0.003, 0.002, -10.509], [2.502, 2.912, -10.019], [0.001, 2.914, -10.026], [0.014, 7.277, -10.022], [2.511, 7.274, -10.027], [3.779, 5.076, -10.029], [3.771, 0.715, -10.028], [1.256, 0.73, -10.011], [1.262, 5.088, -10.011], [2.518, 2.905, -8.477], [5.033, 7.267, -8.478], [5.026, 2.904, -8.48], [1.258, 0.729, -8.473], [2.526, 7.266, -8.481], [3.775, 0.734, -8.482], [3.777, 5.093, -8.482], [1.258, 5.087, -8.474], [3.774, 3.636, -7.968], [1.256, 3.633, -7.968], [1.261, 7.995, -7.968], [-0.0, 5.815, -7.965], [2.517, 1.454, -7.964], [3.777, 7.998, -7.97], [-0.003, 1.454, -7.965], [2.518, 5.814, -7.967], [3.775, 3.636, -6.424], [1.257, 3.634, -6.423], [1.261, 7.993, -6.424], [2.517, 1.454, -6.422], [5.035, 5.815, -6.423], [2.518, 5.815, -6.424], [5.034, 1.453, -6.422], [3.777, 7.996, -6.426], [5.036, -0.001, -5.91], [1.258, 2.181, -5.909], [2.518, -0.0, -5.909], [3.776, 6.542, -5.911], [2.517, 4.361, -5.91], [3.776, 2.182, -5.91], [-0.002, 4.362, -5.91], [1.259, 6.54, -5.91], [5.036, -0.001, -4.367], [1.259, 2.18, -4.367], [2.517, -0.0, -4.366], [2.517, 4.361, -4.368], [3.777, 6.542, -4.369], [3.777, 2.18, -4.368], [5.034, 4.362, -4.368], [1.259, 6.54, -4.369], [3.776, 5.089, -3.854], [1.258, 5.087, -3.854], [0.0, 7.267, -3.854], [3.777, 0.727, -3.854], [2.518, 7.267, -3.854], [1.258, 0.727, -3.854], [0.0, 2.907, -3.855], [2.518, 2.907, -3.855], [3.777, 5.088, -2.313], [1.259, 5.088, -2.313], [0.0, 7.268, -2.313], [3.777, 0.727, -2.313], [2.518, 7.268, -2.313], [1.259, 0.727, -2.313], [0.0, 2.907, -2.313], [2.518, 2.907, -2.313], [0.0, 5.814, -1.799], [2.518, 5.814, -1.799], [1.259, 7.995, -1.799], [0.0, 1.454, -1.799], [3.777, 7.995, -1.799], [2.518, 1.454, -1.799], [1.259, 3.634, -1.799], [3.777, 3.634, -1.799], [0.0, 5.814, -0.257], [2.518, 5.814, -0.257], [1.259, 7.995, -0.257], [0.0, 1.454, -0.257], [3.777, 7.995, -0.257], [2.518, 1.454, -0.257], [1.259, 3.634, -0.257], [3.777, 3.634, -0.257], [1.259, 6.541, 0.257], [3.777, 6.541, 0.257], [2.518, 8.722, 0.257], [1.259, 2.18, 0.257], [0.0, 0.0, 0.257], [3.777, 2.18, 0.257], [2.518, 4.361, 0.257], [0.0, 4.361, 0.257], [1.259, 6.541, 1.799], [3.777, 6.541, 1.799], [2.518, 8.722, 1.799], [1.259, 2.18, 1.799], [0.0, 0.0, 1.799], [3.777, 2.18, 1.799], [2.518, 4.361, 1.799], [0.0, 4.361, 1.799], [2.518, 7.268, 2.313], [0.0, 7.268, 2.313], [3.777, 0.727, 2.313], [2.518, 2.907, 2.313], [1.259, 0.727, 2.313], [0.0, 2.907, 2.313], [3.777, 5.088, 2.313], [1.259, 5.088, 2.313], [2.517, 7.269, 3.855], [-0.0, 7.267, 3.856], [3.777, 0.727, 3.854], [2.518, 2.907, 3.855], [1.257, 0.725, 3.854], [0.001, 2.908, 3.855], [3.777, 5.087, 3.854], [1.26, 5.087, 3.854], [0.0, 1.454, 4.368], [1.26, 3.633, 4.37], [2.516, 1.452, 4.366], [0.001, 5.813, 4.368], [2.518, 5.815, 4.367], [3.778, 3.635, 4.369], [3.776, 7.996, 4.369], [1.258, 7.993, 4.369], [5.036, 1.455, 5.909], [2.518, 5.813, 5.909], [2.514, 1.454, 5.909], [0.002, 5.813, 5.91], [1.26, 3.634, 5.914], [3.774, 7.996, 5.914], [1.257, 7.994, 5.913], [3.778, 3.635, 5.914], [3.777, 6.54, 6.417], [3.775, 2.179, 6.418], [5.038, 0.004, 6.422], [1.26, 6.536, 6.425], [1.258, 2.176, 6.428], [2.515, 4.363, 6.425], [2.508, 8.725, 6.425], [0.009, 4.363, 6.427], [3.78, 6.539, 7.953], [3.772, 2.178, 7.954], [5.018, 8.713, 7.966], [1.255, 2.197, 7.975], [1.263, 6.558, 7.973], [2.535, 4.353, 7.968], [2.523, 8.714, 7.972], [5.028, 4.355, 7.974], [5.029, 7.268, 8.452], [3.768, 0.717, 8.438], [2.523, 7.272, 8.458], [2.523, 2.909, 8.455], [3.784, 5.08, 8.439], [5.03, 2.912, 8.456], [1.276, 5.09, 8.536], [1.241, 0.729, 8.534], [1.516, 5.106, 11.083], [0.999, 0.745, 11.084], [3.586, 0.951, 11.318], [3.966, 5.312, 11.318], [1.588, 7.366, 12.141], [0.93, 3.005, 12.141], [3.338, 3.129, 12.323], [4.216, 7.489, 12.322], [0.104, 5.014, 13.378], [2.413, 0.653, 13.378], [4.944, 1.333, 13.61], [2.608, 5.694, 13.609], [1.715, 3.199, 14.662], [0.802, 7.56, 14.662], [4.061, 3.365, 14.736], [3.492, 7.726, 14.735], [1.538, 5.436, 15.798], [0.979, 1.075, 15.798], [4.225, 5.618, 15.912], [3.327, 1.257, 15.912], [0.1, 3.14, 16.899], [2.417, 7.501, 16.899], [4.936, 8.205, 17.255], [2.617, 3.844, 17.256], [1.709, 1.366, 18.244], [0.808, 5.727, 18.243], [4.057, 1.547, 18.356], [3.495, 5.908, 18.356], [1.545, 3.618, 19.421], [0.972, 7.979, 19.421], [4.232, 3.785, 19.494], [3.32, 8.145, 19.494]]}}, {"contact_face": "(011)", "contact_strains_percent": [0.9, -4.7], "area_angstrom2": 43.9, "formula": "C144Ir28N16Si16", "electron_barrier_eV": 0.94, "hole_barrier_eV": 4.36, "interface_energy_J_per_m2": 4.88, "rough_electron_barriers_at_the_semiconductors_upper_and_lower_faces_from_the_field_in_its_middle_eV": [0.72, 1.16], "k_mesh": [6, 4, 1], "largest_force_eV_per_angstrom": 0.401, "relaxation_settled": false, "thickest_mixed_layer_angstrom": 0.0, "contact_atoms": 44, "contact_atoms_over_3.6_angstrom_from_the_semiconductors": 44, "structure_from_the_learned_potential": {"lattice_angstrom": [[5.035, 0.0, 0.0], [0.0, 8.722, 0.0], [-2.521, 1.853, 35.629]], "species": ["Ir", "Ir", "Ir", "Ir", "Ir", "Ir", "Si", "Si", "Si", "Si", "Ir", "Ir", "N", "N", "N", "N", "N", "N", "N", "N", "C", "C", "C", "C", "C", "C", "C", "C", "C", "C", "C", "C", "C", "C", "C", "C", "C", "C", "C", "C", "C", "C", "C", "C", "C", "C", "C", "C", "C", "C", "C", "C", "C", "C", "C", "C", "C", "C", "C", "C", "C", "C", "C", "C", "C", "C", "C", "C", "C", "C", "C", "C", "C", "C", "C", "C", "C", "C", "C", "C", "C", "C", "C", "C", "C", "C", "C", "C", "C", "C", "C", "C", "C", "C", "C", "C", "C", "C", "C", "C", "C", "C", "C", "C", "C", "C", "C", "C", "C", "C", "C", "C", "C", "C", "C", "C", "C", "C", "C", "C", "C", "C", "C", "C", "C", "C", "C", "C", "C", "C", "C", "C", "C", "C", "C", "C", "C", "C", "C", "C", "C", "C", "C", "C", "C", "C", "C", "C", "C", "C", "C", "C", "C", "C", "C", "C", "C", "C", "C", "C", "C", "C", "C", "C", "N", "N", "N", "N", "N", "N", "N", "N", "Ir", "Ir", "Si", "Si", "Si", "Si", "Ir", "Ir", "Ir", "Ir", "Ir", "Ir", "Ir", "Ir", "Si", "Si", "Si", "Si", "Ir", "Ir", "Ir", "Ir", "Ir", "Ir", "Ir", "Ir", "Si", "Si", "Si", "Si", "Ir", "Ir"], "cartesian_positions_angstrom": [[1.309, 4.853, -15.373], [3.706, 0.496, -15.368], [1.195, 8.573, -15.176], [3.821, 4.214, -15.173], [2.915, 6.686, -14.039], [2.098, 2.33, -14.032], [4.692, 2.238, -13.935], [0.318, 6.595, -13.944], [2.619, 4.502, -13.002], [2.413, 0.144, -13.01], [0.144, 4.356, -12.87], [4.888, -0.002, -12.871], [0.025, 4.36, -10.58], [5.012, 8.723, -10.581], [2.532, 4.367, -10.504], [2.506, 0.017, -10.502], [3.775, 2.183, -10.498], [1.263, 6.541, -10.492], [1.264, 2.179, -10.49], [3.776, 6.54, -10.487], [1.256, 0.744, -10.009], [0.007, 2.89, -10.0], [1.276, 5.102, -10.0], [3.777, 5.103, -10.009], [3.766, 0.745, -10.003], [-0.004, 7.255, -10.004], [2.525, 2.901, -9.989], [2.514, 7.269, -9.991], [-0.001, 2.918, -8.468], [1.255, 5.082, -8.468], [3.777, 0.724, -8.469], [3.784, 5.085, -8.473], [1.246, 0.723, -8.474], [2.52, 2.918, -8.463], [-0.004, 7.276, -8.472], [2.514, 7.273, -8.466], [0.0, 5.815, -7.963], [-0.004, 1.458, -7.962], [2.513, 1.455, -7.968], [3.781, 3.64, -7.955], [2.517, 5.813, -7.969], [3.774, 7.996, -7.957], [1.252, 7.997, -7.957], [1.256, 3.635, -7.952], [5.03, 1.458, -6.418], [3.775, 7.999, -6.416], [1.258, 8.0, -6.418], [2.514, 1.456, -6.42], [3.777, 3.645, -6.416], [-0.002, 5.823, -6.419], [2.516, 5.818, -6.424], [1.259, 3.64, -6.413], [-0.001, 0.005, -5.906], [3.773, 2.19, -5.908], [2.516, 0.004, -5.904], [1.255, 2.185, -5.909], [2.517, 4.368, -5.902], [1.257, 6.546, -5.909], [0.001, 4.37, -5.906], [3.773, 6.544, -5.908], [5.03, -0.003, -4.365], [3.774, 2.181, -4.365], [2.516, 0.001, -4.364], [2.521, 4.36, -4.361], [1.256, 2.174, -4.367], [5.038, 4.359, -4.364], [1.256, 6.541, -4.367], [3.772, 6.538, -4.366], [3.78, 5.086, -3.85], [1.261, 5.088, -3.852], [-0.005, 7.264, -3.85], [3.774, 0.728, -3.852], [2.514, 7.269, -3.852], [1.255, 0.722, -3.851], [-0.0, 2.904, -3.852], [2.513, 2.904, -3.852], [3.777, 5.088, -2.313], [1.259, 5.088, -2.313], [0.0, 7.268, -2.313], [3.777, 0.727, -2.313], [2.518, 7.268, -2.313], [1.259, 0.727, -2.313], [0.0, 2.907, -2.313], [2.518, 2.907, -2.313], [0.0, 5.814, -1.799], [2.518, 5.814, -1.799], [1.259, 7.995, -1.799], [0.0, 1.454, -1.799], [3.777, 7.995, -1.799], [2.518, 1.454, -1.799], [1.259, 3.634, -1.799], [3.777, 3.634, -1.799], [0.0, 5.814, -0.257], [2.518, 5.814, -0.257], [1.259, 7.995, -0.257], [0.0, 1.454, -0.257], [3.777, 7.995, -0.257], [2.518, 1.454, -0.257], [1.259, 3.634, -0.257], [3.777, 3.634, -0.257], [1.259, 6.541, 0.257], [3.777, 6.541, 0.257], [2.518, 8.722, 0.257], [1.259, 2.18, 0.257], [0.0, 0.0, 0.257], [3.777, 2.18, 0.257], [2.518, 4.361, 0.257], [0.0, 4.361, 0.257], [1.259, 6.541, 1.799], [3.777, 6.541, 1.799], [2.518, 8.722, 1.799], [1.259, 2.18, 1.799], [0.0, 0.0, 1.799], [3.777, 2.18, 1.799], [2.518, 4.361, 1.799], [0.0, 4.361, 1.799], [2.518, 7.268, 2.313], [0.0, 7.268, 2.313], [3.777, 0.727, 2.313], [2.518, 2.907, 2.313], [1.259, 0.727, 2.313], [0.0, 2.907, 2.313], [3.777, 5.088, 2.313], [1.259, 5.088, 2.313], [2.517, 7.273, 3.851], [-0.004, 7.268, 3.852], [3.773, 0.73, 3.854], [2.518, 2.91, 3.853], [1.258, 0.735, 3.852], [-0.002, 2.914, 3.848], [3.773, 5.087, 3.852], [1.254, 5.09, 3.854], [-0.002, 1.461, 4.361], [1.258, 3.634, 4.357], [3.777, 7.997, 4.365], [1.255, 8.0, 4.356], [2.518, 1.46, 4.365], [3.777, 3.633, 4.365], [-0.006, 5.814, 4.361], [2.515, 5.819, 4.36], [3.771, 8.001, 5.908], [1.256, 8.0, 5.9], [1.259, 3.64, 5.9], [-0.001, 1.457, 5.909], [3.775, 3.639, 5.909], [2.516, 1.461, 5.912], [5.031, 5.82, 5.908], [2.511, 5.825, 5.907], [5.034, 8.717, 6.416], [2.512, 8.726, 6.409], [2.515, 4.368, 6.405], [1.247, 6.554, 6.415], [0.001, 4.358, 6.412], [3.774, 6.549, 6.416], [3.784, 2.189, 6.418], [1.255, 2.192, 6.413], [2.513, 0.013, 7.931], [5.027, 0.028, 7.95], [2.523, 4.379, 7.927], [1.258, 6.54, 7.952], [0.012, 4.389, 7.944], [1.266, 2.176, 7.947], [3.771, 2.176, 7.954], [3.76, 6.536, 7.952], [3.768, 0.741, 8.439], [1.263, 0.737, 8.439], [1.264, 5.104, 8.435], [2.504, 7.271, 8.452], [3.776, 5.094, 8.435], [2.523, 2.909, 8.441], [0.017, 2.917, 8.519], [5.01, 7.279, 8.528], [0.138, 2.908, 10.81], [4.875, 7.268, 10.815], [2.611, 2.767, 10.949], [2.404, 7.127, 10.949], [0.324, 0.677, 11.877], [4.688, 5.036, 11.88], [2.092, 4.945, 11.973], [2.92, 0.584, 11.975], [3.817, 3.063, 13.112], [1.196, 7.425, 13.116], [1.308, 2.419, 13.312], [3.706, 6.778, 13.317], [0.435, 4.892, 14.345], [4.58, 0.536, 14.343], [2.792, 4.744, 14.416], [2.221, 0.384, 14.418], [4.746, 6.988, 15.524], [0.269, 2.627, 15.524], [2.088, 6.797, 15.628], [2.926, 2.437, 15.627], [3.858, 4.892, 16.597], [1.154, 0.535, 16.599], [1.341, 4.237, 16.971], [3.672, -0.124, 16.97], [0.403, 6.692, 17.945], [4.608, 2.338, 17.944], [2.782, 6.497, 18.048], [2.229, 2.138, 18.05], [4.736, 0.022, 19.154], [0.272, 4.384, 19.157], [2.06, -0.126, 19.223], [2.948, 4.236, 19.229]]}, "structure_relaxed_in_r2scan": {"lattice_angstrom": [[5.035, 0.0, 0.0], [0.0, 8.722, 0.0], [-2.508, 1.76, 37.199]], "species": ["Ir", "Ir", "Ir", "Ir", "Ir", "Ir", "Si", "Si", "Si", "Si", "Ir", "Ir", "N", "N", "N", "N", "N", "N", "N", "N", "C", "C", "C", "C", "C", "C", "C", "C", "C", "C", "C", "C", "C", "C", "C", "C", "C", "C", "C", "C", "C", "C", "C", "C", "C", "C", "C", "C", "C", "C", "C", "C", "C", "C", "C", "C", "C", "C", "C", "C", "C", "C", "C", "C", "C", "C", "C", "C", "C", "C", "C", "C", "C", "C", "C", "C", "C", "C", "C", "C", "C", "C", "C", "C", "C", "C", "C", "C", "C", "C", "C", "C", "C", "C", "C", "C", "C", "C", "C", "C", "C", "C", "C", "C", "C", "C", "C", "C", "C", "C", "C", "C", "C", "C", "C", "C", "C", "C", "C", "C", "C", "C", "C", "C", "C", "C", "C", "C", "C", "C", "C", "C", "C", "C", "C", "C", "C", "C", "C", "C", "C", "C", "C", "C", "C", "C", "C", "C", "C", "C", "C", "C", "C", "C", "C", "C", "C", "C", "C", "C", "C", "C", "C", "C", "N", "N", "N", "N", "N", "N", "N", "N", "Ir", "Ir", "Si", "Si", "Si", "Si", "Ir", "Ir", "Ir", "Ir", "Ir", "Ir", "Ir", "Ir", "Si", "Si", "Si", "Si", "Ir", "Ir", "Ir", "Ir", "Ir", "Ir", "Ir", "Ir", "Si", "Si", "Si", "Si", "Ir", "Ir"], "cartesian_positions_angstrom": [[1.454, 4.744, -16.597], [3.57, 0.384, -16.598], [1.061, 8.614, -16.197], [3.964, 4.254, -16.197], [2.65, 6.563, -14.998], [2.374, 2.203, -14.999], [4.935, 2.3, -14.772], [0.089, 6.661, -14.766], [3.18, 4.386, -13.99], [1.845, 0.026, -13.99], [0.684, 4.45, -14.096], [4.341, 0.09, -14.098], [-0.004, 4.369, -10.53], [5.03, 8.722, -10.523], [2.518, 4.373, -10.523], [2.516, 0.007, -10.521], [3.772, 2.184, -10.524], [1.257, 6.546, -10.535], [1.257, 2.18, -10.512], [3.774, 6.546, -10.527], [1.254, 0.731, -10.021], [-0.001, 2.912, -10.026], [1.255, 5.094, -10.025], [3.775, 5.099, -10.026], [3.775, 0.734, -10.021], [-0.002, 7.266, -10.026], [2.511, 2.916, -10.024], [2.516, 7.272, -10.026], [-0.002, 2.91, -8.478], [1.257, 5.095, -8.48], [3.775, 0.735, -8.478], [3.774, 5.093, -8.48], [1.255, 0.732, -8.476], [2.517, 2.906, -8.475], [-0.002, 7.274, -8.477], [2.515, 7.277, -8.476], [-0.003, 5.818, -7.969], [-0.001, 1.458, -7.964], [2.514, 1.456, -7.962], [3.774, 3.638, -7.966], [2.516, 5.822, -7.968], [3.776, 8.0, -7.968], [1.255, 8.0, -7.963], [1.258, 3.639, -7.97], [5.033, 1.458, -6.422], [3.774, 8.001, -6.425], [1.257, 7.998, -6.422], [2.514, 1.457, -6.42], [3.775, 3.636, -6.425], [-0.002, 5.819, -6.426], [2.515, 5.818, -6.426], [1.256, 3.638, -6.426], [-0.002, 0.003, -5.912], [3.774, 2.183, -5.91], [2.515, 0.002, -5.91], [1.256, 2.185, -5.909], [2.516, 4.364, -5.914], [1.257, 6.544, -5.913], [-0.002, 4.364, -5.913], [3.774, 6.545, -5.915], [5.034, 0.002, -4.371], [3.775, 2.18, -4.369], [2.517, 0.003, -4.369], [2.516, 4.36, -4.371], [1.257, 2.179, -4.366], [5.035, 4.362, -4.371], [1.258, 6.542, -4.37], [3.775, 6.542, -4.372], [3.775, 5.087, -3.858], [1.258, 5.088, -3.858], [-0.001, 7.27, -3.858], [3.776, 0.727, -3.857], [2.516, 7.27, -3.858], [1.257, 0.725, -3.857], [-0.002, 2.908, -3.858], [2.517, 2.905, -3.858], [3.777, 5.088, -2.313], [1.259, 5.088, -2.313], [0.0, 7.268, -2.313], [3.777, 0.727, -2.313], [2.518, 7.268, -2.313], [1.259, 0.727, -2.313], [0.0, 2.907, -2.313], [2.518, 2.907, -2.313], [0.0, 5.814, -1.799], [2.518, 5.814, -1.799], [1.259, 7.995, -1.799], [0.0, 1.454, -1.799], [3.777, 7.995, -1.799], [2.518, 1.454, -1.799], [1.259, 3.634, -1.799], [3.777, 3.634, -1.799], [0.0, 5.814, -0.257], [2.518, 5.814, -0.257], [1.259, 7.995, -0.257], [0.0, 1.454, -0.257], [3.777, 7.995, -0.257], [2.518, 1.454, -0.257], [1.259, 3.634, -0.257], [3.777, 3.634, -0.257], [1.259, 6.541, 0.257], [3.777, 6.541, 0.257], [2.518, 8.722, 0.257], [1.259, 2.18, 0.257], [0.0, 0.0, 0.257], [3.777, 2.18, 0.257], [2.518, 4.361, 0.257], [0.0, 4.361, 0.257], [1.259, 6.541, 1.799], [3.777, 6.541, 1.799], [2.518, 8.722, 1.799], [1.259, 2.18, 1.799], [0.0, 0.0, 1.799], [3.777, 2.18, 1.799], [2.518, 4.361, 1.799], [0.0, 4.361, 1.799], [2.518, 7.268, 2.313], [0.0, 7.268, 2.313], [3.777, 0.727, 2.313], [2.518, 2.907, 2.313], [1.259, 0.727, 2.313], [0.0, 2.907, 2.313], [3.777, 5.088, 2.313], [1.259, 5.088, 2.313], [2.523, 7.271, 3.847], [0.007, 7.267, 3.855], [3.784, 0.732, 3.847], [2.523, 2.911, 3.848], [1.262, 0.732, 3.849], [0.005, 2.907, 3.852], [3.784, 5.09, 3.848], [1.262, 5.092, 3.85], [0.004, 1.456, 4.361], [1.264, 3.636, 4.364], [3.78, 7.999, 4.361], [1.265, 7.998, 4.36], [2.524, 1.456, 4.363], [3.784, 3.637, 4.365], [0.004, 5.814, 4.361], [2.524, 5.816, 4.361], [3.783, 7.996, 5.904], [1.264, 7.998, 5.9], [1.264, 3.635, 5.904], [0.005, 1.456, 5.9], [3.782, 3.634, 5.907], [2.526, 1.458, 5.903], [5.037, 5.817, 5.901], [2.524, 5.822, 5.901], [5.042, 8.723, 6.416], [2.521, 8.722, 6.42], [2.523, 4.363, 6.418], [1.26, 6.545, 6.404], [0.006, 4.361, 6.416], [3.784, 6.545, 6.41], [3.786, 2.182, 6.412], [1.262, 2.181, 6.407], [2.522, -0.002, 7.954], [5.034, 0.004, 7.958], [2.525, 4.357, 7.952], [1.259, 6.535, 7.957], [0.002, 4.359, 7.959], [1.264, 2.177, 7.955], [3.782, 2.185, 7.961], [3.775, 6.544, 7.956], [3.777, 0.73, 8.457], [1.265, 0.719, 8.462], [1.262, 5.076, 8.457], [2.515, 7.265, 8.439], [3.776, 5.089, 8.459], [2.521, 2.904, 8.438], [0.012, 2.912, 8.473], [5.03, 7.275, 8.468], [0.404, 2.944, 11.372], [4.639, 7.304, 11.372], [2.863, 2.756, 11.471], [2.18, 7.117, 11.472], [0.283, 0.677, 12.362], [4.761, 5.038, 12.362], [2.168, 4.932, 12.519], [2.876, 0.572, 12.518], [3.893, 2.976, 13.582], [1.15, 7.336, 13.582], [1.371, 2.365, 13.88], [3.673, 6.726, 13.88], [0.465, 4.815, 14.807], [4.579, 0.454, 14.807], [2.81, 4.636, 14.929], [2.233, 0.275, 14.929], [4.758, 6.946, 16.038], [0.284, 2.584, 16.038], [2.089, 6.741, 16.118], [2.954, 2.38, 16.118], [3.887, 4.817, 17.07], [1.156, 0.456, 17.07], [1.375, 4.146, 17.567], [3.668, -0.215, 17.568], [0.492, 6.589, 18.411], [4.552, 2.228, 18.41], [2.823, 6.394, 18.53], [2.22, 2.032, 18.529], [4.763, -0.035, 19.729], [0.28, 4.327, 19.729], [2.078, -0.284, 19.911], [2.965, 4.077, 19.908]]}}], "notes_on_the_results": {"notes": ["the relaxation of cells 1 and 2 stopped before it had settled, so those values aren't a fully relaxed interface's", "the search could add or remove atoms at the chemical potentials given, as if from a reservoir, and the interface energy includes what that gained; had the two crystals been their only source, with pure elements left over, the same cells would give 5.21 J/m², or less if those elements reacted in turn"]}, "run_times": ["structure search with the learned potential PET-MAD, 2 runs (204 atoms): 1,801 to 1,830 s each on 16 vCPUs (AMD EPYC).", "r²SCAN relaxation in our DFT code, 2 runs (204 atoms): 1,013 to 1,957 s each on 16 vCPUs (Intel Xeon).", "r²SCAN single point in our DFT code, 2 runs (204 atoms): 1,001 to 1,674 s each on 16 vCPUs (Intel Xeon)."]}